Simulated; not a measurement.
{"formula": "Ca4Se3S", "space_group": "P4/mmm", "property": "electric field gradients and quadrupole couplings", "method": {"name": "r²SCAN+rVV10", "program": "dft", "known_error": "In our tests on 74 crystals, 83 quadrupole couplings of various elements lay typically 10% from the measured ones, and within 25% four times in five, though small ones can be far off."}, "notes": ["The gradients are for atoms at rest. Vzz is the tensor's principal value of largest size. A coupling is the size of eQVzz/h, for the isotope's tabulated quadrupole moment Q (Stone, IAEA, INDC(NDS)-0833, 2021). A site's number counts its element's sites in the structure's order.", "The remaining notes are on the crystal's structure and ground state.", "The gap in r²SCAN+rVV10 is typically 20 to 30% too narrow, by our tests."], "values": {"sites": {"Ca1": {"Vzz_1e21_V_per_m2": 0.41, "asymmetry": 0.0, "isotope": "43Ca", "quadrupole_coupling_size_MHz": 0.406, "highest_NQR_line_MHz": 0.087}, "Ca2": {"Vzz_1e21_V_per_m2": -0.83, "asymmetry": 0.0, "isotope": "43Ca", "quadrupole_coupling_size_MHz": 0.822, "highest_NQR_line_MHz": 0.176}, "Ca3": {"Vzz_1e21_V_per_m2": 0.127, "asymmetry": 0.0, "isotope": "43Ca", "quadrupole_coupling_size_MHz": 0.125, "highest_NQR_line_MHz": 0.027}, "Se1": {"Vzz_1e21_V_per_m2": 1.32, "asymmetry": 0.0}, "Se2": {"Vzz_1e21_V_per_m2": -0.054, "asymmetry": 0.0}, "S": {"Vzz_1e21_V_per_m2": -0.64, "asymmetry": 0.0, "Vzz_axis": "along c (towards a neighbouring Ca)", "isotope": "33S", "quadrupole_coupling_size_MHz": 1.08, "highest_NQR_line_MHz": 0.54}}}, "structure": {"cell": {"a": 4.139, "c": 11.698}, "sites": [["Ca", "1a", 0, 0, 0], ["Ca", "1b", 0, 0, 0.5], ["Ca", "2h", 0.5, 0.5, 0.2556], ["Se", "1c", 0.5, 0.5, 0], ["Se", "2g", 0, 0, 0.2518], ["S", "1d", 0.5, 0.5, 0.5]], "relaxed_in": "r²SCAN+rVV10", "starting_structure": "a calculated one from the Open Quantum Materials Database"}, "ground_state": {"method": "r²SCAN+rVV10", "program": "dft", "energy_above_hull_meV_per_atom": 9, "magnetic_order": "none"}, "notes_on_the_results": {"notes": ["By Löwdin's projections, S's p orbital along the axis of Vzz holds 1.67 electrons, and the two across it 1.66 each on average. These counts move charge from anions to cations, so they compare only between sites with like neighbours, and to about 0.03 electron. In our tests an imbalance of under 0.2 electron followed the gradient poorly."]}, "run_times": {"this_property": ["r²SCAN+rVV10 single point with electric field gradients (8 atoms, 196 k-points): 10 s on 4 vCPUs (AMD EPYC).", "r²SCAN+rVV10 single point (8 atoms, 196 k-points): 14 s on 4 vCPUs (AMD EPYC).", "Together these used 96 vCPU-seconds."]}}